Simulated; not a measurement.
{"formula": "Ni2Ga2Ge", "space_group": "P-3m1", "property": "plasma frequency and Fermi velocity", "method": {"name": "r²SCAN", "program": "The DFT code and BoltzTraP2 26.3.1", "known_error": "In our tests on 28 metals, its plasma frequencies missed the measured ones by 13% in the median and were mostly too high, most of all in the magnets Fe and FeSn, at 1.7 and 2.6 times the measured."}, "notes": ["BoltzTraP2 interpolated the bands from 366 irreducible k-points. The sums over the Fermi surface are at 300 K, without spin–orbit coupling. The plasma frequency is Drude's, unscreened. All electrons are taken to have one mean free path λ, which isn't calculated. Correlations that make electrons heavier are left out."], "structure": {"cell": {"a": 4.013, "c": 4.907}, "sites": [["Ni", "2d", "1/3", "2/3", 0.1436], ["Ga", "2d", "1/3", "2/3", 0.6357], ["Ge", "1a", 0, 0, 0]], "relaxed_in": "r²SCAN", "starting_structure": "a calculated one from the Alexandria database"}, "values": {"plasma_frequency_eV": 5.08, "rms_fermi_velocity_1e5_m_per_s": 6.95, "resistivity_times_mean_free_path_1e-16_ohm_m2": 14.1, "lowest_plasma_frequency_eV": 3.81, "highest_plasma_frequency_eV": 5.6, "resistivity_times_mean_free_path_along_best_axis_1e-16_ohm_m2": 12.0, "resistivity_times_mean_free_path_along_worst_axis_1e-16_ohm_m2": 21.8}, "ground_state": {"method": "r²SCAN", "program": "dft", "energy_above_hull_meV_per_atom": 51, "magnetic_order": "none"}, "notes_on_the_results": {"notes": ["The plasma frequency is 5.60 eV in the ab plane and 3.81 along c, with a root mean square of 5.08. On their own k-mesh, these sums have 0.28 states per eV and atom at the Fermi level.", "The resistivity times λ is 12.0 × 10⁻¹⁶ Ω m² in the ab plane and 21.8 along c, with a harmonic mean of 14.1."]}, "run_times": {"this_property": ["r²SCAN single point with band energies, 3 runs (5 atoms, 800 k-points): from 8 s (bands at 131 k-points) to 14 s (bands at 320 k-points) on 4 vCPUs (AMD EPYC), summing to 31 s.", "BoltzTraP2, band interpolation and Boltzmann transport, 2 runs (5 atoms, 5 bands): 12 s (366 irreducible k-points) and 14 s (131 irreducible k-points) on 4 vCPUs (AMD EPYC).", "Together these used 3.8 vCPU-minutes."]}}